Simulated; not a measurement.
{"material": "amorphous SiO₂/largely crystalline HfO₂ with an oxide layer of 50% Al and 50% Ce, at 10.9×10¹⁴ cations/cm²", "family": "thinner and thicker dipole layers between amorphous silica and largely crystalline hafnia", "design": {"dopant": "Al", "codopant": "Ce", "share": 50, "cations": 12}, "added_cations_1e14_per_cm2": {"Al": 5.44, "Ce": 5.44}, "method": "Learned potentials made this structure. NEP89 quenched the two films, and PET-MAD relaxed them, and then, with every mass set to 25 u, melted the middle of the stack at 5000 K, held it at 3200 K for 4.5 ps, cooled it to 1400 K in 9 ps and then to 100 K, and relaxed it. r²SCAN at 500 eV (PAW, Γ point, dipole correction) then relaxed it for up to 12 steps, towards 0.12 eV/Å. Atoms tagged 0 stayed where the potentials put them, and those tagged 2 moved as one body. The undoped stacks' and crystalline oxides' values were calculated beforehand in the DFT code, with the same PAW files. A threshold shift is the vacuum step of a blank, which is the same stack with a layer of HfO₂, less this stack's. The blank's layer has as many cations as this one. What HSE06 adds to the blank is taken from a blank with eight. No cell was tested for whether bonds still join the silica to the hafnia.", "check_against_measurements": "At this dose the method failed its check. With La, Al and Y, mean shifts from the blank were 0.37 V off, where predicting no shift gives 0.29, though the three came out in the measured order. From the stack with no layer, which wasn't the check's zero, they were 0.20 V off. The measured values were interpolated or scaled from other doses, and the other elements and quantities are unchecked at this one. Measured with Al alone, in other stacks: +40 mV for each 10¹⁴/cm² (Suarez-Segovia et al., IEEE Electron Device Letters), and +0.12 V for 0.56 nm of its oxide (Zheng et al., IEEE Transactions on Electron Devices, 2022). No measured shift was compared for Ce.", "limits": "There is no silicon channel, gate metal or fixed charge, and the layer was put at the interface by hand. The potentials have no explicit long-range electrostatics. PET-MAD's energies favour large dipoles more than r²SCAN's do, so it probably exaggerates differences between layers. The slab's free faces can set its gap. The melt's height is fixed by an assumed volume for each oxide, which the added thickness mostly repeats.", "note": "This is one small glass. Its step scatters from glass to glass by 0.6 to 1.2 V, depending on the layer, so only the mean of many is a prediction. A state's shares are as the DFT code divides it among the atoms, and another division would give other shares.", "zero_of_the_shifts": "The blank only adds HfO₂ to HfO₂, which should shift nothing, yet its vacuum step lies 0.41 ± 0.05 V from that of the stack with no layer, for an unknown cause. So the zero of these shifts is unsure by about that much, and those from the blank were mostly more negative than the measured ones.", "threshold_shift_of_all_cells_V": {"mean": -0.475, "standard_error": 0.065, "cells": 122, "mean_from_the_stack_with_no_layer": -0.058}, "r2SCAN": {"vacuum_step_hafnia_less_silica_eV": -1.411, "slab_gap_eV": 1.57, "highest_filled_state_shares": {"O": 0.95, "Si": 0.0, "Hf": 0.03, "Al": 0.01, "Ce": 0.01}, "lowest_empty_state_shares": {"O": 0.03, "Si": 0.0, "Hf": 0.0, "Al": 0.0, "Ce": 0.97}, "threshold_shift_V": 0.002, "largest_force_left_eV_per_angstrom": 0.101, "dopants": {"Al": {"effective_coordination_number": 4.29, "oxygen_bond_angstrom": 1.811, "share_of_its_oxygens_on_Si": 0.43, "share_of_its_oxygens_on_Hf": 0.48}, "Ce": {"effective_coordination_number": 4.89, "oxygen_bond_angstrom": 2.221, "share_of_its_oxygens_on_Si": 0.17, "share_of_its_oxygens_on_Hf": 0.65}}, "Si_O_Si_bridges": 41, "oxygens_on_one_Si": 14, "O_O_bonds": 0}, "structure_from_the_learned_potentials": {"cell_angstrom": [10.5, 10.5, 30.0], "elements": "O O Si O O O O O O O Si O O O Si Si O O Si Si O O Si Si O O Si O Si Si O Si Si Si Si Si O Si Si O Si O Si O O O O O Si O O O O O O Si O O O O O O O Si O O Si O O O O O Hf O O Hf O O O O O Hf Hf Hf O Hf O O O O Hf O O O Hf O O Hf Hf O O O O O O O Hf O O O Hf Hf Hf O O O O O O O O Hf O O O Hf Hf Hf O Hf O Hf O O Hf O O O O Hf Hf Hf O O O Al O O Ce O Al O O O O O O O Ce Ce O O O O O Al Ce Al Al O Ce O O Ce O O Al", "tags": "010111010010110100001001011111000111000000000101000011110111110111111000211212212211112222212211112211211212211121122121221121121222211211221221111111111111111111111111111111111", "positions_angstrom": [[8.918, 8.432, 8.264], [2.896, 3.319, 16.672], [9.775, 1.052, 7.03], [8.039, 10.11, 10.017], [1.985, 8.595, 11.804], [5.91, 0.622, 11.194], [4.837, 8.443, 7.862], [0.527, 5.656, 10.633], [6.283, 1.078, 8.478], [0.777, 1.049, 6.443], [3.085, 7.532, 12.431], [5.702, 6.305, 5.434], [0.916, 0.174, 10.783], [4.808, 6.502, 9.809], [7.134, 6.383, 6.306], [2.43, 10.059, 11.166], [3.78, 4.45, 5.179], [2.109, 9.531, 5.318], [1.842, 8.138, 6.16], [5.511, 2.351, 7.832], [1.024, 4.387, 14.295], [2.535, 3.349, 7.132], [4.111, 5.93, 5.83], [8.816, 3.43, 10.291], [6.579, 3.515, 7.61], [5.243, 2.173, 13.349], [0.472, 1.41, 9.82], [1.884, 3.655, 11.924], [9.662, 6.072, 11.378], [8.211, 8.496, 9.74], [4.159, 5.885, 7.453], [8.142, 3.76, 7.332], [2.794, 3.078, 8.702], [9.473, 2.665, 16.348], [1.955, 4.96, 10.975], [1.285, 3.082, 13.31], [8.94, 2.442, 6.731], [2.239, 0.499, 6.016], [9.228, 8.556, 6.674], [8.087, 7.658, 5.904], [5.133, 6.892, 8.297], [8.111, 5.044, 6.306], [3.501, 2.99, 5.868], [4.367, 2.756, 8.901], [4.866, 2.257, 6.358], [10.198, 2.314, 19.602], [2.849, 6.98, 5.511], [9.892, 6.498, 12.91], [3.508, 9.333, 8.192], [3.264, 0.193, 7.298], [6.653, 6.576, 7.848], [2.259, 8.384, 7.728], [6.76, 7.956, 10.238], [10.233, 2.679, 10.486], [6.185, 5.94, 12.047], [6.192, 0.954, 12.793], [0.204, 7.961, 6.216], [2.507, 4.424, 9.557], [7.669, 2.297, 10.385], [4.576, 8.005, 11.919], [1.925, 5.85, 16.261], [8.565, 2.64, 15.013], [8.663, 4.085, 8.842], [6.971, 0.874, 9.997], [3.291, 9.753, 9.767], [1.672, 10.195, 21.003], [5.637, 7.099, 11.08], [1.873, 1.877, 9.195], [0.034, 2.164, 13.054], [9.102, 10.183, 6.421], [2.8, 1.732, 5.086], [9.939, 0.973, 8.65], [10.372, 8.05, 24.488], [3.271, 7.515, 19.585], [10.474, 5.129, 19.16], [6.871, 2.803, 24.49], [1.917, 0.584, 17.614], [1.624, 4.096, 24.862], [3.372, 1.327, 23.101], [7.885, 5.449, 14.78], [10.37, 9.302, 22.904], [3.372, 2.801, 24.488], [5.253, 1.412, 19.427], [10.218, 9.1, 20.813], [6.724, 7.69, 19.055], [5.098, 6.481, 19.465], [8.622, 1.657, 24.914], [3.372, 6.578, 23.102], [6.873, 6.577, 23.102], [8.62, 9.346, 24.862], [8.622, 5.465, 23.39], [8.617, 0.01, 21.209], [10.373, 6.58, 23.098], [1.621, 1.655, 24.912], [3.772, 7.089, 15.813], [5.093, 2.741, 21.022], [9.197, 7.573, 10.724], [8.582, 1.058, 19.232], [3.372, 8.052, 24.489], [5.121, 1.655, 24.914], [9.818, 7.178, 17.408], [4.568, 5.888, 17.412], [10.371, 1.329, 23.102], [5.151, 0.011, 21.226], [10.194, 10.178, 19.073], [5.122, 6.905, 24.914], [3.256, 3.652, 20.857], [6.871, 9.301, 22.906], [10.371, 4.052, 22.908], [7.311, 2.386, 19.914], [6.86, 9.089, 20.655], [6.363, 8.916, 15.032], [6.873, 8.05, 24.489], [3.328, 0.525, 15.567], [8.84, 1.481, 17.314], [5.118, 4.096, 24.863], [8.618, 4.097, 24.864], [9.541, 4.234, 16.801], [6.872, 1.328, 23.102], [5.207, 7.969, 21.017], [8.624, 6.905, 24.914], [5.122, 0.215, 23.389], [6.744, 5.162, 19.202], [1.538, 2.589, 21.152], [3.371, 4.052, 22.904], [1.414, 1.166, 19.534], [6.717, 4.008, 20.827], [1.62, 0.216, 23.387], [5.072, 5.298, 21.22], [5.121, 5.466, 23.39], [5.121, 9.346, 24.862], [8.62, 0.216, 23.389], [6.871, 4.05, 22.906], [1.665, 5.141, 21.304], [3.632, 9.2, 20.649], [1.62, 9.346, 24.86], [9.793, 10.455, 14.504], [0.459, 2.111, 16.009], [3.372, 9.3, 22.905], [10.372, 2.801, 24.49], [0.055, 4.0, 20.802], [1.621, 5.466, 23.39], [1.62, 6.905, 24.914], [5.273, 2.797, 18.034], [2.527, 2.439, 14.199], [9.159, 1.507, 13.866], [2.406, 8.307, 17.032], [8.56, 7.935, 20.832], [9.667, 8.785, 13.063], [7.773, 8.557, 13.499], [2.5, 4.411, 15.321], [4.757, 8.906, 16.331], [4.065, 5.046, 14.821], [6.847, 10.46, 19.142], [8.714, 4.727, 11.287], [5.505, 10.311, 13.797], [8.64, 4.908, 21.188], [3.362, 4.752, 19.182], [9.892, 9.495, 16.532], [1.634, 6.567, 18.422], [3.233, 1.997, 19.536], [2.967, 7.547, 14.018], [2.831, 6.066, 11.766], [3.118, 0.413, 12.331], [0.513, 7.594, 19.904], [3.801, 1.084, 13.86], [6.09, 5.026, 13.977], [2.154, 1.734, 16.2], [3.36, 9.857, 17.103], [4.036, 10.113, 18.857], [8.643, 6.403, 19.109], [10.322, 8.013, 14.981], [7.79, 1.011, 12.926], [9.918, 5.82, 15.34], [5.667, 7.077, 14.825], [7.897, 9.246, 16.298], [4.144, 4.082, 17.71]]}, "structure_after_r2SCAN": {"cell_angstrom": [10.5, 10.5, 30.0], "elements": "O O Si O O O O O O O Si O O O Si Si O O Si Si O O Si Si O O Si O Si Si O Si Si Si Si Si O Si Si O Si O Si O O O O O Si O O O O O O Si O O O O O O O Si O O Si O O O O O Hf O O Hf O O O O O Hf Hf Hf O Hf O O O O Hf O O O Hf O O Hf Hf O O O O O O O Hf O O O Hf Hf Hf O O O O O O O O Hf O O O Hf Hf Hf O Hf O Hf O O Hf O O O O Hf Hf Hf O O O Al O O Ce O Al O O O O O O O Ce Ce O O O O O Al Ce Al Al O Ce O O Ce O O Al", "tags": "010111010010110100001001011111000111000000000101000011110111110111111000211212212211112222212211112211211212211121122121221121121222211211221221111111111111111111111111111111111", "positions_angstrom": [[8.918, 8.432, 8.264], [2.976, 3.346, 16.553], [9.775, 1.052, 7.03], [8.077, 10.128, 10.01], [1.983, 8.594, 11.751], [5.926, 0.59, 11.161], [4.837, 8.443, 7.862], [0.512, 5.654, 10.587], [6.283, 1.078, 8.478], [0.777, 1.049, 6.443], [3.092, 7.533, 12.363], [5.702, 6.305, 5.434], [0.899, 0.164, 10.772], [4.836, 6.484, 9.808], [7.134, 6.383, 6.306], [2.424, 10.066, 11.132], [3.78, 4.45, 5.179], [2.109, 9.531, 5.318], [1.842, 8.138, 6.16], [5.511, 2.351, 7.832], [1.094, 4.409, 14.178], [2.535, 3.349, 7.132], [4.111, 5.93, 5.83], [8.807, 3.43, 10.285], [6.579, 3.515, 7.61], [5.274, 2.182, 13.256], [0.467, 1.416, 9.816], [1.923, 3.647, 11.826], [9.655, 6.074, 11.343], [8.208, 8.514, 9.724], [4.159, 5.885, 7.453], [8.142, 3.76, 7.332], [2.794, 3.078, 8.702], [9.557, 2.717, 16.229], [1.954, 4.975, 10.908], [1.344, 3.085, 13.222], [8.94, 2.442, 6.731], [2.239, 0.499, 6.016], [9.228, 8.556, 6.674], [8.087, 7.658, 5.904], [5.133, 6.892, 8.297], [8.111, 5.044, 6.306], [3.501, 2.99, 5.868], [4.367, 2.756, 8.901], [4.866, 2.257, 6.358], [10.31, 2.331, 19.453], [2.849, 6.98, 5.511], [9.922, 6.516, 12.861], [3.508, 9.333, 8.192], [3.264, 0.193, 7.298], [6.653, 6.576, 7.848], [2.259, 8.384, 7.728], [6.742, 8.016, 10.197], [10.223, 2.683, 10.478], [6.286, 6.006, 12.015], [6.236, 0.963, 12.738], [0.204, 7.961, 6.216], [2.499, 4.458, 9.49], [7.652, 2.309, 10.379], [4.58, 8.014, 11.876], [2.022, 5.856, 16.128], [8.652, 2.733, 14.886], [8.663, 4.085, 8.842], [6.985, 0.874, 9.978], [3.291, 9.761, 9.755], [1.792, 10.208, 20.834], [5.663, 7.125, 11.054], [1.879, 1.882, 9.217], [0.113, 2.137, 12.977], [9.102, 10.183, 6.421], [2.8, 1.732, 5.086], [9.939, 0.973, 8.65], [10.505, 8.062, 24.306], [3.398, 7.529, 19.424], [10.6, 5.148, 18.995], [7.005, 2.814, 24.308], [1.99, 0.594, 17.467], [1.758, 4.108, 24.68], [3.505, 1.339, 22.918], [7.985, 5.622, 14.812], [10.504, 9.314, 22.722], [3.505, 2.813, 24.306], [5.376, 1.435, 19.244], [10.335, 9.117, 20.639], [6.852, 7.708, 18.887], [5.231, 6.503, 19.305], [8.755, 1.668, 24.732], [3.505, 6.59, 22.92], [7.006, 6.589, 22.92], [8.754, 9.357, 24.68], [8.756, 5.477, 23.207], [8.741, 0.029, 21.028], [10.506, 6.592, 22.916], [1.754, 1.666, 24.73], [3.844, 7.124, 15.688], [5.227, 2.759, 20.828], [9.175, 7.564, 10.696], [8.694, 1.083, 19.074], [3.505, 8.063, 24.307], [5.255, 1.667, 24.732], [9.94, 7.213, 17.245], [4.677, 5.902, 17.252], [10.505, 1.34, 22.92], [5.274, 0.022, 21.042], [10.303, 10.192, 18.899], [5.256, 6.917, 24.732], [3.386, 3.657, 20.689], [7.004, 9.312, 22.724], [10.504, 4.064, 22.726], [7.432, 2.422, 19.719], [6.978, 9.11, 20.48], [6.477, 8.92, 14.934], [7.006, 8.062, 24.307], [3.401, 0.548, 15.452], [8.919, 1.521, 17.163], [5.251, 4.108, 24.681], [8.752, 4.109, 24.682], [9.626, 4.272, 16.705], [7.005, 1.34, 22.92], [5.335, 7.983, 20.844], [8.758, 6.916, 24.732], [5.255, 0.227, 23.207], [6.865, 5.178, 19.02], [1.663, 2.599, 20.993], [3.505, 4.063, 22.722], [1.532, 1.188, 19.391], [6.848, 4.031, 20.65], [1.754, 0.227, 23.205], [5.201, 5.313, 21.042], [5.255, 5.477, 23.208], [5.254, 9.357, 24.68], [8.754, 0.228, 23.207], [7.005, 4.062, 22.724], [1.794, 5.156, 21.107], [3.756, 9.21, 20.486], [1.753, 9.358, 24.678], [9.832, 10.489, 14.42], [0.541, 2.156, 15.895], [3.505, 9.312, 22.723], [10.505, 2.813, 24.308], [0.177, 4.014, 20.632], [1.754, 5.478, 23.208], [1.754, 6.917, 24.732], [5.389, 2.803, 17.827], [2.6, 2.48, 14.117], [9.212, 1.538, 13.783], [2.487, 8.329, 16.905], [8.684, 7.953, 20.646], [9.762, 8.83, 12.957], [7.838, 8.612, 13.368], [2.591, 4.417, 15.18], [4.839, 8.931, 16.193], [4.15, 5.064, 14.693], [6.962, 10.481, 18.97], [8.713, 4.724, 11.29], [5.574, 10.328, 13.752], [8.768, 4.93, 21.003], [3.487, 4.758, 19.014], [10.046, 9.486, 16.424], [1.776, 6.526, 18.312], [3.352, 2.014, 19.367], [2.969, 7.563, 13.947], [2.822, 6.074, 11.711], [3.115, 0.413, 12.293], [0.617, 7.627, 19.708], [3.859, 1.098, 13.77], [6.217, 5.077, 13.947], [2.231, 1.766, 16.078], [3.441, 9.878, 16.963], [4.133, 10.132, 18.695], [8.756, 6.425, 18.938], [10.498, 8.068, 14.842], [7.83, 1.064, 12.861], [10.058, 5.868, 15.243], [5.732, 7.104, 14.692], [8.023, 9.205, 16.198], [4.262, 4.096, 17.543]]}, "run_times": ["melt and quench of 2 cells with the learned potential PET-MAD, 64 runs (177 atoms): 2,208 to 4,843 s each on 4 vCPUs (AMD EPYC, Intel Xeon).", "r²SCAN relaxation, 127 runs (177 atoms): 506 to 12,526 s each on 16 vCPUs (AMD EPYC, Intel Xeon).", "HSE06 single point, 4 runs (177 atoms): 598 to 713 s each on 16 vCPUs (AMD EPYC).", "r²SCAN relaxation, with no result as it passed its time limit: 21,604 s on 16 vCPUs (AMD EPYC)."]}